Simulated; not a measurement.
{"formula": "BaBiS3", "space_group": "P2_12_12_1", "property": "electric field gradients and quadrupole couplings", "method": {"name": "r²SCAN+rVV10", "program": "dft", "known_error": "In our tests on 74 crystals, 83 quadrupole couplings of various elements lay typically 10% from the measured ones, and within 25% four times in five, though small ones can be far off."}, "notes": ["The gradients are for atoms at rest. Vzz is the tensor's principal value of largest size. A coupling is the size of eQVzz/h, for the isotope's tabulated quadrupole moment Q (Stone, IAEA, INDC(NDS)-0833, 2021, and for Bi arXiv:2503.19488). A site's number counts its element's sites in the structure's order. The gradients are calculated with harder PAW data than usual, which can change the gradients at elements other than Bi by about a tenth.", "Spin–orbit coupling is left out, which can move the gradients at and beside Bi. In our tests it moved some heavy elements' by next to nothing, and Bi's in Bi₂Se₃ by over half.", "The remaining notes are on the crystal's structure and ground state.", "Without spin–orbit coupling, the gap in r²SCAN+rVV10 of a compound of Pb, Bi or Po can be far wider than the real one, as it is in PbTe and Bi₂Te₃.", "With spin–orbit coupling a gap in r²SCAN+rVV10 is usually too narrow, so it needn't be nearer the real one than the gap without."], "caution": "Some of these results are doubtful; see the notes after them.", "values": {"sites": {"Ba1": {"Vzz_1e21_V_per_m2": -4.87, "asymmetry": 0.97, "isotope": "137Ba", "quadrupole_coupling_size_MHz": 27.8, "highest_NQR_line_MHz": 15.9}, "Ba2": {"Vzz_1e21_V_per_m2": 7.85, "asymmetry": 0.71, "isotope": "137Ba", "quadrupole_coupling_size_MHz": 44.8, "highest_NQR_line_MHz": 24.2}, "Bi1": {"Vzz_1e21_V_per_m2": -30.1, "asymmetry": 0.52, "Vzz_axis": "at 24° to its shortest bond (to S)", "isotope": "209Bi", "quadrupole_coupling_size_MHz": 307, "highest_NQR_line_MHz": 50.0}, "Bi2": {"Vzz_1e21_V_per_m2": -34.0, "asymmetry": 0.96, "Vzz_axis": "at 18° to its shortest bond (to S)", "isotope": "209Bi", "quadrupole_coupling_size_MHz": 347, "highest_NQR_line_MHz": 53.2}, "S1": {"Vzz_1e21_V_per_m2": 20.4, "asymmetry": 0.61, "isotope": "33S", "quadrupole_coupling_size_MHz": 34.2, "highest_NQR_line_MHz": 18.1}, "S2": {"Vzz_1e21_V_per_m2": 29.5, "asymmetry": 0.06, "isotope": "33S", "quadrupole_coupling_size_MHz": 49.5, "highest_NQR_line_MHz": 24.8}, "S3": {"Vzz_1e21_V_per_m2": -9.91, "asymmetry": 0.72, "isotope": "33S", "quadrupole_coupling_size_MHz": 16.6, "highest_NQR_line_MHz": 9.0}, "S4": {"Vzz_1e21_V_per_m2": 9.33, "asymmetry": 0.68, "isotope": "33S", "quadrupole_coupling_size_MHz": 15.7, "highest_NQR_line_MHz": 8.41}, "S5": {"Vzz_1e21_V_per_m2": 10.6, "asymmetry": 0.15, "isotope": "33S", "quadrupole_coupling_size_MHz": 17.8, "highest_NQR_line_MHz": 8.94}, "S6": {"Vzz_1e21_V_per_m2": 9.74, "asymmetry": 0.17, "isotope": "33S", "quadrupole_coupling_size_MHz": 16.4, "highest_NQR_line_MHz": 8.21}}}, "structure": {"cell": {"a": 4.322, "b": 15.528, "c": 16.325}, "sites": [["Ba", "4a", 0.2027, 0.1153, 0.4137], ["Ba", "4a", 0.241, 0.9673, 0.1729], ["Bi", "4a", 0.2448, 0.2827, 0.7984], ["Bi", "4a", 0.2492, 0.6236, 0.5305], ["S", "4a", 0.1393, 0.705, 0.8105], ["S", "4a", 0.1389, 0.2261, 0.5856], ["S", "4a", 0.1843, 0.8245, 0.5956], ["S", "4a", 0.213, 0.9053, 0.3698], ["S", "4a", 0.227, 0.4721, 0.4704], ["S", "4a", 0.2282, 0.4286, 0.7254]], "relaxed_in": "r²SCAN+rVV10", "starting_structure": "a guess, made by putting other elements into another crystal's structure, and relaxing or resizing it with learned potentials"}, "ground_state": {"method": "r²SCAN+rVV10", "program": "dft", "energy_above_hull_meV_per_atom": 2, "magnetic_order": "none"}, "notes_on_the_results": {"notes": ["By Löwdin's projections, Bi1's p orbital along the axis of Vzz holds 0.81 electrons, and the two across it 0.71 each on average; Bi2's p orbital along the axis of Vzz holds 0.79 electrons, and the two across it 0.71 each on average. These counts move charge from anions to cations, so they compare only between sites with like neighbours, and to about 0.03 electron. In our tests an imbalance of under 0.2 electron followed the gradient poorly.", "Where the asymmetry is near 1, Vzz's sign and axis say little.", "The remaining notes are on the crystal's structure and ground state.", "The ground state's band edges weren't searched for again with spin–orbit coupling, so its gap with that may be too wide."]}, "run_times": {"this_property": ["r²SCAN+rVV10 single point with electric field gradients (40 atoms, 40 k-points, 800 eV cutoff): 3.5 min on 16 vCPUs (AMD EPYC).", "r²SCAN+rVV10 single point (40 atoms, 40 k-points): 68 s on 16 vCPUs (AMD EPYC).", "Together these used 74 vCPU-minutes."]}}